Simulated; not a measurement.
{"material": "amorphous Al₀.₅B₀.₅O₀.₃₃N₀.₇₈ on 4H-SiC", "family": "amorphous insulators on GaN and silicon carbide", "design": {"channel": "4H-SiC", "host": "B", "guest": "Al", "share": 0.5, "nitrogen": 0.7}, "what": "one periodic stack of amorphous Al₀.₅B₀.₅O₀.₃₃N₀.₇₈ and 4H-SiC(0001), with two interfaces", "formula": "Al32B32C120H24N56O24Si120", "method": "Quenched from the melt with the learned potential PET-MAD, and partly relaxed in r²SCAN with the channel's inner planes held. The barriers use this stack's line-up, HSE06 edges for the channel, and dielectric-dependent PBE0 edges for the vibrating glass. The channel is two mirrored halves, whose backs are capped with hydrogen and face each other across a gap.", "check_against_measurements": {"summary": "Barriers for holes were compared with 18 photoemission values from three groups, mostly of simple oxides on GaN. A change of insulator within one group's values was 0.63 eV off, against 1.03 eV for predicting no change, but among the metal oxides alone it was hardly better than predicting no change. Barriers for electrons failed the same check (1.6 eV off, no better than no change), and oxynitrides, the interface's own dipole and the other properties are unchecked.", "properties": {"barrier for holes": {"bar": "missed, with an error in a change of 0.63 eV, where 0.5 was allowed and predicting no change gives 1.03", "least_change_taken_as_resolved": "0.65 eV"}}, "failed": {"barrier for electrons": "an error in a change of 1.63 eV, against a bar of 0.50 and 1.60 for predicting no change"}}, "known_limit": "Against 12 measured cases on GaN and SiC, ten of this method's conduction edges were within about 0.8 eV, as often high as low. MgO's was about 3 eV too low, and that of an oxide of Al and Ti 1.5 eV too high. So a change in the barrier for electrons between insulators was no better than predicting none.", "caveats": ["By our own rule, a cell is partly crystallised if its cations' strongest Bragg peak is over half a perfect crystal's. Glassy ones have 0.15 to 0.4 of it, and some lie between.", "The hybrid's gaps of these glasses can miss those of real films by about 2 eV either way. Silica's is 9.9 eV against a measured 8.9 (Afanas'ev and Stesmans, 2000), and MgO's barriers on GaN are 2.3 eV for holes and 0.1 for electrons, against a measured 1.2 and 2.8 (Supardan and colleagues, 2019)."], "quench_ps": 13.8, "partly_crystallised": false, "strongest_bragg_peak_of_the_cations": 0.154, "barriers_ev": {"electrons": 0.212, "holes": 1.925}, "r2scan_gap_at_one_k_point_ev": 2.668, "largest_force_left_ev_angstrom": 0.086, "structure_from_learned_potential": {"lattice_angstrom": [[9.228, 5.328, 0.0], [-9.228, 5.328, 0.0], [0.0, 0.0, 45.623]], "sites_fractional": [["Si", 0.0082, 0.5066, 0.5998], ["Si", 0.1603, 0.8321, 0.6002], ["Si", 0.0006, 0.0053, 0.5998], ["Si", 0.1668, 0.3411, 0.6023], ["Si", 0.3307, 0.6761, 0.6004], ["Si", 0.3371, 0.1673, 0.6011], ["Si", 0.5029, 0.5162, 0.6022], ["Si", 0.675, 0.8437, 0.6005], ["Si", 0.5007, 0.005, 0.6018], ["Si", 0.6781, 0.3408, 0.6004], ["Si", 0.8259, 0.6609, 0.6], ["Si", 0.8302, 0.1711, 0.6018], ["C", 0.1671, 0.6728, 0.5848], ["C", 0.3322, 0.0002, 0.5872], ["C", 0.1709, 0.1727, 0.5886], ["C", 0.3331, 0.5054, 0.5877], ["C", 0.5051, 0.84, 0.5879], ["C", 0.5044, 0.3412, 0.5899], ["C", 0.6687, 0.6744, 0.586], ["C", 0.8378, 0.0091, 0.5867], ["C", 0.6651, 0.1698, 0.5864], ["C", 0.8397, 0.5047, 0.5858], ["C", 0.995, 0.8351, 0.5874], ["C", 0.9999, 0.335, 0.5873], ["Si", 0.1666, 0.6675, 0.5448], ["Si", 0.3334, 0.9996, 0.5457], ["Si", 0.1675, 0.1681, 0.546], ["Si", 0.333, 0.5007, 0.5461], ["Si", 0.501, 0.8346, 0.546], ["Si", 0.5008, 0.3349, 0.5465], ["Si", 0.6668, 0.668, 0.5453], ["Si", 0.834, 0.0017, 0.5454], ["Si", 0.6664, 0.1671, 0.5456], ["Si", 0.8347, 0.5007, 0.5451], ["Si", 0.9987, 0.8331, 0.5456], ["Si", 0.9999, 0.3334, 0.5459], ["C", 0.1667, 0.5, 0.5318], ["C", 0.3333, 0.8333, 0.5318], ["C", 0.1667, 1.0, 0.5318], ["C", 0.3333, 0.3333, 0.5318], ["C", 0.5, 0.6667, 0.5318], ["C", 0.5, 0.1667, 0.5318], ["C", 0.6667, 0.5, 0.5318], ["C", 0.8333, 0.8333, 0.5318], ["C", 0.6667, 1.0, 0.5318], ["C", 0.8333, 0.3333, 0.5318], ["C", 0.0, 0.6667, 0.5318], ["C", 0.0, 0.1667, 0.5318], ["Si", 0.1667, 0.5, 0.4903], ["Si", 0.3333, 0.8333, 0.4903], ["Si", 0.1667, 1.0, 0.4903], ["Si", 0.3333, 0.3333, 0.4903], ["Si", 0.5, 0.6667, 0.4903], ["Si", 0.5, 0.1667, 0.4903], ["Si", 0.6667, 0.5, 0.4903], ["Si", 0.8333, 0.8333, 0.4903], ["Si", 0.6667, 1.0, 0.4903], ["Si", 0.8333, 0.3333, 0.4903], ["Si", 0.0, 0.6667, 0.4903], ["Si", 0.0, 0.1667, 0.4903], ["C", 0.1667, 0.6667, 0.4765], ["C", 0.3333, 0.0, 0.4765], ["C", 0.1667, 0.1667, 0.4765], ["C", 0.3333, 0.5, 0.4765], ["C", 0.5, 0.8333, 0.4765], ["C", 0.5, 0.3333, 0.4765], ["C", 0.6667, 0.6667, 0.4765], ["C", 0.8333, 0.0, 0.4765], ["C", 0.6667, 0.1667, 0.4765], ["C", 0.8333, 0.5, 0.4765], ["C", 0.0, 0.8333, 0.4765], ["C", 0.0, 0.3333, 0.4765], ["Si", 0.1667, 0.6667, 0.4351], ["Si", 0.3333, 0.0, 0.4351], ["Si", 0.1667, 0.1667, 0.4351], ["Si", 0.3333, 0.5, 0.4351], ["Si", 0.5, 0.8333, 0.4351], ["Si", 0.5, 0.3333, 0.4351], ["Si", 0.6667, 0.6667, 0.4351], ["Si", 0.8333, 0.0, 0.4351], ["Si", 0.6667, 0.1667, 0.4351], ["Si", 0.8333, 0.5, 0.4351], ["Si", 0.0, 0.8333, 0.4351], ["Si", 0.0, 0.3333, 0.4351], ["C", 1.0, 0.5, 0.4214], ["C", 0.1667, 0.8333, 0.4214], ["C", 0.0, 0.0, 0.4214], ["C", 0.1667, 0.3333, 0.4214], ["C", 0.3333, 0.6667, 0.4214], ["C", 0.3333, 0.1667, 0.4214], ["C", 0.5, 0.5, 0.4214], ["C", 0.6667, 0.8333, 0.4214], ["C", 0.5, 1.0, 0.4214], ["C", 0.6667, 0.3333, 0.4214], ["C", 0.8333, 0.6667, 0.4214], ["C", 0.8333, 0.1667, 0.4214], ["Si", 1.0, 0.5, 0.3799], ["Si", 0.1667, 0.8333, 0.3799], ["Si", 0.0, 0.0, 0.3799], ["Si", 0.1667, 0.3333, 0.3799], ["Si", 0.3333, 0.6667, 0.3799], ["Si", 0.3333, 0.1667, 0.3799], ["Si", 0.5, 0.5, 0.3799], ["Si", 0.6667, 0.8333, 0.3799], ["Si", 0.5, 1.0, 0.3799], ["Si", 0.6667, 0.3333, 0.3799], ["Si", 0.8333, 0.6667, 0.3799], ["Si", 0.8333, 0.1667, 0.3799], ["C", 0.1667, 0.6667, 0.3661], ["C", 0.3333, 0.0, 0.3661], ["C", 0.1667, 0.1667, 0.3661], ["C", 0.3333, 0.5, 0.3661], ["C", 0.5, 0.8333, 0.3661], ["C", 0.5, 0.3333, 0.3661], ["C", 0.6667, 0.6667, 0.3661], ["C", 0.8333, 0.0, 0.3661], ["C", 0.6667, 0.1667, 0.3661], ["C", 0.8333, 0.5, 0.3661], ["C", 0.0, 0.8333, 0.3661], ["C", 0.0, 0.3333, 0.3661], ["H", 0.1667, 0.6667, 0.3426], ["H", 0.3333, 0.0, 0.3426], ["H", 0.1667, 0.1667, 0.3426], ["H", 0.3333, 0.5, 0.3426], ["H", 0.5, 0.8333, 0.3426], ["H", 0.5, 0.3333, 0.3426], ["H", 0.6667, 0.6667, 0.3426], ["H", 0.8333, 0.0, 0.3426], ["H", 0.6667, 0.1667, 0.3426], ["H", 0.8333, 0.5, 0.3426], ["H", 0.0, 0.8333, 0.3426], ["H", 0.0, 0.3333, 0.3426], ["Si", 0.0068, 0.5027, 0.0022], ["Si", 0.167, 0.8339, 0.0007], ["Si", 0.0075, 0.0088, 0.0008], ["Si", 0.1757, 0.3291, 0.9976], ["Si", 0.3331, 0.6739, 0.999], ["Si", 0.34, 0.1625, 0.9993], ["Si", 0.4983, 0.5012, 0.9985], ["Si", 0.6725, 0.8382, 0.9996], ["Si", 0.4995, 0.0012, 0.0006], ["Si", 0.6694, 0.3382, 0.0009], ["Si", 0.8355, 0.6684, 0.0005], ["Si", 0.8293, 0.1616, 0.9985], ["C", 0.1699, 0.6702, 0.0153], ["C", 0.3335, 0.9977, 0.0148], ["C", 0.1754, 0.1687, 0.0143], ["C", 0.3331, 0.5036, 0.0116], ["C", 0.5032, 0.8358, 0.0131], ["C", 0.5006, 0.336, 0.0135], ["C", 0.6669, 0.6672, 0.0129], ["C", 0.8369, 0.0026, 0.0142], ["C", 0.667, 0.1691, 0.0138], ["C", 0.8371, 0.5031, 0.0147], ["C", 0.0005, 0.8362, 0.0137], ["C", 0.0034, 0.3296, 0.0116], ["Si", 0.1677, 0.6676, 0.0558], ["Si", 0.3332, 0.9998, 0.0555], ["Si", 0.1685, 0.1674, 0.0552], ["Si", 0.3329, 0.5004, 0.0542], ["Si", 0.5004, 0.8337, 0.0548], ["Si", 0.4997, 0.3338, 0.0549], ["Si", 0.6665, 0.6665, 0.0548], ["Si", 0.8339, 0.0007, 0.0551], ["Si", 0.6668, 0.1671, 0.0551], ["Si", 0.8337, 0.5007, 0.0556], ["Si", 1.0, 0.8338, 0.0552], ["Si", 0.0007, 0.3317, 0.0542], ["C", 0.1667, 0.5, 0.0689], ["C", 0.3333, 0.8333, 0.0689], ["C", 0.1667, 1.0, 0.0689], ["C", 0.3333, 0.3333, 0.0689], ["C", 0.5, 0.6667, 0.0689], ["C", 0.5, 0.1667, 0.0689], ["C", 0.6667, 0.5, 0.0689], ["C", 0.8333, 0.8333, 0.0689], ["C", 0.6667, 1.0, 0.0689], ["C", 0.8333, 0.3333, 0.0689], ["C", 0.0, 0.6667, 0.0689], ["C", 0.0, 0.1667, 0.0689], ["Si", 0.1667, 0.5, 0.1104], ["Si", 0.3333, 0.8333, 0.1104], ["Si", 0.1667, 1.0, 0.1104], ["Si", 0.3333, 0.3333, 0.1104], ["Si", 0.5, 0.6667, 0.1104], ["Si", 0.5, 0.1667, 0.1104], ["Si", 0.6667, 0.5, 0.1104], ["Si", 0.8333, 0.8333, 0.1104], ["Si", 0.6667, 1.0, 0.1104], ["Si", 0.8333, 0.3333, 0.1104], ["Si", 0.0, 0.6667, 0.1104], ["Si", 0.0, 0.1667, 0.1104], ["C", 0.1667, 0.6667, 0.1242], ["C", 0.3333, 0.0, 0.1242], ["C", 0.1667, 0.1667, 0.1242], ["C", 0.3333, 0.5, 0.1242], ["C", 0.5, 0.8333, 0.1242], ["C", 0.5, 0.3333, 0.1242], ["C", 0.6667, 0.6667, 0.1242], ["C", 0.8333, 0.0, 0.1242], ["C", 0.6667, 0.1667, 0.1242], ["C", 0.8333, 0.5, 0.1242], ["C", 0.0, 0.8333, 0.1242], ["C", 0.0, 0.3333, 0.1242], ["Si", 0.1667, 0.6667, 0.1656], ["Si", 0.3333, 0.0, 0.1656], ["Si", 0.1667, 0.1667, 0.1656], ["Si", 0.3333, 0.5, 0.1656], ["Si", 0.5, 0.8333, 0.1656], ["Si", 0.5, 0.3333, 0.1656], ["Si", 0.6667, 0.6667, 0.1656], ["Si", 0.8333, 0.0, 0.1656], ["Si", 0.6667, 0.1667, 0.1656], ["Si", 0.8333, 0.5, 0.1656], ["Si", 0.0, 0.8333, 0.1656], ["Si", 0.0, 0.3333, 0.1656], ["C", 1.0, 0.5, 0.1792], ["C", 0.1667, 0.8333, 0.1792], ["C", 0.0, 0.0, 0.1792], ["C", 0.1667, 0.3333, 0.1792], ["C", 0.3333, 0.6667, 0.1792], ["C", 0.3333, 0.1667, 0.1792], ["C", 0.5, 0.5, 0.1792], ["C", 0.6667, 0.8333, 0.1792], ["C", 0.5, 1.0, 0.1792], ["C", 0.6667, 0.3333, 0.1792], ["C", 0.8333, 0.6667, 0.1792], ["C", 0.8333, 0.1667, 0.1792], ["Si", 1.0, 0.5, 0.2208], ["Si", 0.1667, 0.8333, 0.2208], ["Si", 0.0, 0.0, 0.2208], ["Si", 0.1667, 0.3333, 0.2208], ["Si", 0.3333, 0.6667, 0.2208], ["Si", 0.3333, 0.1667, 0.2208], ["Si", 0.5, 0.5, 0.2208], ["Si", 0.6667, 0.8333, 0.2208], ["Si", 0.5, 1.0, 0.2208], ["Si", 0.6667, 0.3333, 0.2208], ["Si", 0.8333, 0.6667, 0.2208], ["Si", 0.8333, 0.1667, 0.2208], ["C", 0.1667, 0.6667, 0.2346], ["C", 0.3333, 0.0, 0.2346], ["C", 0.1667, 0.1667, 0.2346], ["C", 0.3333, 0.5, 0.2346], ["C", 0.5, 0.8333, 0.2346], ["C", 0.5, 0.3333, 0.2346], ["C", 0.6667, 0.6667, 0.2346], ["C", 0.8333, 0.0, 0.2346], ["C", 0.6667, 0.1667, 0.2346], ["C", 0.8333, 0.5, 0.2346], ["C", 0.0, 0.8333, 0.2346], ["C", 0.0, 0.3333, 0.2346], ["H", 0.1667, 0.6667, 0.258], ["H", 0.3333, 0.0, 0.258], ["H", 0.1667, 0.1667, 0.258], ["H", 0.3333, 0.5, 0.258], ["H", 0.5, 0.8333, 0.258], ["H", 0.5, 0.3333, 0.258], ["H", 0.6667, 0.6667, 0.258], ["H", 0.8333, 0.0, 0.258], ["H", 0.6667, 0.1667, 0.258], ["H", 0.8333, 0.5, 0.258], ["H", 0.0, 0.8333, 0.258], ["H", 0.0, 0.3333, 0.258], ["Al", 0.8559, 0.5069, 0.9512], ["O", 0.0105, 0.7069, 0.8252], ["N", 0.2544, 0.5976, 0.732], ["O", 0.5119, 0.5235, 0.8521], ["N", 0.3139, 0.6918, 0.6367], ["B", 0.1254, 0.1564, 0.9483], ["N", 0.7846, 0.6202, 0.637], ["N", 0.2375, 0.2414, 0.6806], ["N", 0.5847, 0.7375, 0.8021], ["N", 0.5185, 0.2241, 0.7435], ["B", 0.4553, 0.7647, 0.7975], ["Al", 0.6901, 0.0395, 0.8512], ["Al", 0.6533, 0.8111, 0.7043], ["O", 0.2688, 0.2385, 0.8678], ["O", 0.0959, 0.6399, 0.7747], ["N", 0.1517, 0.351, 0.6406], ["N", 0.155, 0.7078, 0.6807], ["N", 0.1907, 0.6862, 0.9185], ["Al", 0.6274, 0.7088, 0.8403], ["N", 0.5208, 0.5674, 0.6388], ["Al", 0.7267, 0.2289, 0.9397], ["N", 0.2532, 0.7956, 0.8667], ["O", 0.7211, 0.9863, 0.918], ["N", 0.0325, 0.0233, 0.9634], ["B", 0.7473, 0.2468, 0.653], ["N", 0.9193, 0.463, 0.7346], ["O", 0.5231, 0.4298, 0.7721], ["Al", 0.9981, 0.536, 0.6963], ["O", 0.0055, 0.0045, 0.6371], ["N", 0.6816, 0.6719, 0.9052], ["Al", 0.7833, 0.9022, 0.8023], ["B", 0.8817, 0.6998, 0.8129], ["O", 0.6602, 0.4726, 0.7277], ["B", 0.8444, 0.8223, 0.7479], ["B", 0.8824, 0.3473, 0.8693], ["N", 0.6812, 0.3546, 0.963], ["B", 0.3365, 0.7475, 0.7463], ["N", 0.6633, 0.8663, 0.8603], ["B", 0.737, 0.9858, 0.9479], ["B", 0.2883, 0.5441, 0.7089], ["N", 0.9525, 0.8665, 0.9091], ["Al", 0.541, 0.275, 0.782], ["O", 0.8855, 0.655, 0.8803], ["N", 0.1391, 0.1437, 0.9147], ["O", 0.0087, 0.5179, 0.967], ["B", 0.7208, 0.1426, 0.8043], ["Al", 0.0645, 0.4792, 0.9105], ["B", 0.8395, 0.7293, 0.8965], ["Al", 0.7755, 0.6223, 0.7051], ["N", 0.7017, 0.7001, 0.68], ["N", 0.7827, 0.0697, 0.8124], ["N", 0.057, 0.8963, 0.6819], ["Al", 0.5477, 0.4892, 0.89], ["O", 0.8751, 0.3961, 0.9227], ["Al", 0.4374, 0.6647, 0.6591], ["O", 0.4185, 0.7401, 0.7687], ["N", 0.8223, 0.5075, 0.683], ["Al", 0.4994, 0.329, 0.9455], ["N", 0.8067, 0.1678, 0.6391], ["B", 0.2664, 0.2487, 0.8974], ["Al", 0.4265, 0.3235, 0.8469], ["N", 0.1398, 0.7989, 0.637], ["Al", 0.6167, 0.8296, 0.898], ["N", 0.3132, 0.5043, 0.6829], ["B", 0.2168, 0.75, 0.9495], ["B", 0.1712, 0.6729, 0.6465], ["N", 0.1931, 0.1858, 0.7923], ["Al", 0.8532, 0.8812, 0.6618], ["B", 0.2369, 0.3647, 0.6667], ["B", 0.5096, 0.1312, 0.8246], ["N", 0.3873, 0.3625, 0.9144], ["B", 0.3919, 0.3103, 0.6943], ["N", 0.338, 0.8694, 0.7353], ["Al", 0.004, 0.8484, 0.9498], ["O", 0.4902, 0.0048, 0.9643], ["B", 0.0388, 0.0061, 0.9074], ["Al", 0.0853, 0.4673, 0.7537], ["B", 0.1699, 0.2966, 0.7896], ["N", 0.1565, 0.03, 0.7315], ["N", 0.1555, 0.8254, 0.9626], ["Al", 0.1912, 0.2211, 0.7224], ["B", 0.6595, 0.6224, 0.6517], ["O", 0.3302, 0.1395, 0.6374], ["Al", 0.3472, 0.8444, 0.6952], ["N", 0.7962, 0.1294, 0.9615], ["N", 0.4958, 0.5016, 0.9597], ["B", 0.2749, 0.6197, 0.9349], ["N", 0.007, 0.4742, 0.8706], ["Al", 0.7087, 0.3393, 0.7101], ["O", 0.5613, 0.3387, 0.8723], ["Al", 0.492, 0.1515, 0.6634], ["B", 0.0528, 0.9005, 0.7144], ["B", 0.5145, 0.3691, 0.7397], ["O", 0.6895, 0.7425, 0.7407], ["N", 0.3659, 0.8016, 0.8165], ["N", 0.0104, 0.3774, 0.6819], ["N", 0.4936, 0.0326, 0.8487], ["B", 0.0573, 0.4059, 0.6513], ["O", 0.8233, 0.7778, 0.8275], ["B", 0.3011, 0.7656, 0.8942], ["Al", 0.6346, 0.622, 0.7756], ["N", 0.6339, 0.2013, 0.8044], ["Al", 0.17, 0.0696, 0.6596], ["N", 0.7596, 0.2183, 0.8696], ["N", 0.8116, 0.6259, 0.7865], ["O", 0.8032, 0.9752, 0.6887], ["O", 0.5085, 0.0231, 0.638], ["Al", 0.6761, 0.0148, 0.6659], ["N", 0.8382, 0.6709, 0.9606], ["O", 0.435, 0.7863, 0.9006], ["N", 0.3865, 0.3484, 0.7237], ["N", 0.5109, 0.8287, 0.6854], ["N", 0.0391, 0.5186, 0.6372], ["N", 0.2413, 0.4859, 0.924], ["N", 0.687, 0.8451, 0.962], ["Al", 0.0907, 0.0064, 0.7706], ["N", 0.7173, 0.3536, 0.6379], ["N", 0.2042, 0.2997, 0.9603], ["N", 0.4147, 0.197, 0.8169], ["B", 0.4543, 0.0945, 0.9489], ["N", 0.3118, 0.699, 0.9618], ["B", 0.37, 0.871, 0.8446], ["N", 0.2025, 0.9619, 0.7946], ["N", 0.8953, 0.926, 0.7701], ["Al", 0.6666, 0.6731, 0.9477], ["Al", 0.9294, 0.6096, 0.7583], ["N", 0.0609, 0.2813, 0.7311], ["O", 0.365, 0.0235, 0.6895], ["O", 0.5044, 0.3103, 0.681], ["Al", 0.5757, 0.1833, 0.8826], ["Al", 0.1866, 0.782, 0.8007], ["O", 0.1399, 0.3965, 0.7857], ["B", 0.3126, 0.4121, 0.9387], ["B", 0.7835, 0.4952, 0.6523], ["N", 0.9281, 0.7711, 0.7295], ["Al", 0.0437, 0.6643, 0.8625], ["B", 0.0232, 0.3101, 0.7054], ["O", 0.7047, 0.8694, 0.6366], ["N", 0.6754, 0.189, 0.6817], ["B", 0.2684, 0.1078, 0.8037], ["Al", 0.3598, 0.0491, 0.7296], ["N", 0.5399, 0.1627, 0.9217], ["B", 0.1071, 0.804, 0.6669], ["N", 0.374, 0.1559, 0.9622]]}, "structure_after_r2scan": {"lattice_angstrom": [[9.228, 5.328, 0.0], [-9.228, 5.328, 0.0], [0.0, 0.0, 45.623]], "sites_fractional": [["Si", 0.0034, 0.5011, 0.5996], ["Si", 0.1571, 0.8271, 0.6002], ["Si", 0.9967, 0.9997, 0.5998], ["Si", 0.163, 0.3357, 0.6022], ["Si", 0.3266, 0.6706, 0.6005], ["Si", 0.3334, 0.162, 0.6007], ["Si", 0.4989, 0.5106, 0.602], ["Si", 0.6711, 0.839, 0.6004], ["Si", 0.4971, 0.999, 0.6007], ["Si", 0.6731, 0.3353, 0.6], ["Si", 0.8219, 0.6557, 0.5999], ["Si", 0.8268, 0.1663, 0.6014], ["C", 0.1636, 0.6682, 0.5848], ["C", 0.329, 0.9959, 0.5869], ["C", 0.1675, 0.1678, 0.5888], ["C", 0.3296, 0.501, 0.5877], ["C", 0.5013, 0.8345, 0.5877], ["C", 0.5004, 0.3366, 0.5898], ["C", 0.6652, 0.6701, 0.5861], ["C", 0.8346, 0.0043, 0.5867], ["C", 0.662, 0.1653, 0.586], ["C", 0.8358, 0.5001, 0.5856], ["C", 0.992, 0.8306, 0.5874], ["C", 0.9968, 0.3306, 0.587], ["Si", 0.1661, 0.6668, 0.5447], ["Si", 0.3327, 0.9987, 0.5455], ["Si", 0.1669, 0.1673, 0.546], ["Si", 0.3325, 0.5, 0.5461], ["Si", 0.5005, 0.8334, 0.5458], ["Si", 0.5, 0.334, 0.5464], ["Si", 0.6664, 0.6676, 0.5453], ["Si", 0.8336, 0.0009, 0.5454], ["Si", 0.666, 0.1665, 0.5453], ["Si", 0.8344, 0.5002, 0.545], ["Si", 0.998, 0.8321, 0.5456], ["Si", 0.9993, 0.3327, 0.5457], ["C", 0.1667, 0.5, 0.5318], ["C", 0.3333, 0.8333, 0.5318], ["C", 0.1667, 1.0, 0.5318], ["C", 0.3333, 0.3333, 0.5318], ["C", 0.5, 0.6667, 0.5318], ["C", 0.5, 0.1667, 0.5318], ["C", 0.6667, 0.5, 0.5318], ["C", 0.8333, 0.8333, 0.5318], ["C", 0.6667, 1.0, 0.5318], ["C", 0.8333, 0.3333, 0.5318], ["C", 0.0, 0.6667, 0.5318], ["C", 0.0, 0.1667, 0.5318], ["Si", 0.1667, 0.5, 0.4903], ["Si", 0.3333, 0.8333, 0.4903], ["Si", 0.1667, 1.0, 0.4903], ["Si", 0.3333, 0.3333, 0.4903], ["Si", 0.5, 0.6667, 0.4903], ["Si", 0.5, 0.1667, 0.4903], ["Si", 0.6667, 0.5, 0.4903], ["Si", 0.8333, 0.8333, 0.4903], ["Si", 0.6667, 1.0, 0.4903], ["Si", 0.8333, 0.3333, 0.4903], ["Si", 0.0, 0.6667, 0.4903], ["Si", 0.0, 0.1667, 0.4903], ["C", 0.1667, 0.6667, 0.4765], ["C", 0.3333, 0.0, 0.4765], ["C", 0.1667, 0.1667, 0.4765], ["C", 0.3333, 0.5, 0.4765], ["C", 0.5, 0.8333, 0.4765], ["C", 0.5, 0.3333, 0.4765], ["C", 0.6667, 0.6667, 0.4765], ["C", 0.8333, 0.0, 0.4765], ["C", 0.6667, 0.1667, 0.4765], ["C", 0.8333, 0.5, 0.4765], ["C", 0.0, 0.8333, 0.4765], ["C", 0.0, 0.3333, 0.4765], ["Si", 0.1667, 0.6667, 0.4351], ["Si", 0.3333, 0.0, 0.4351], ["Si", 0.1667, 0.1667, 0.4351], ["Si", 0.3333, 0.5, 0.4351], ["Si", 0.5, 0.8333, 0.4351], ["Si", 0.5, 0.3333, 0.4351], ["Si", 0.6667, 0.6667, 0.4351], ["Si", 0.8333, 0.0, 0.4351], ["Si", 0.6667, 0.1667, 0.4351], ["Si", 0.8333, 0.5, 0.4351], ["Si", 0.0, 0.8333, 0.4351], ["Si", 0.0, 0.3333, 0.4351], ["C", 1.0, 0.5, 0.4214], ["C", 0.1667, 0.8333, 0.4214], ["C", 0.0, 0.0, 0.4214], ["C", 0.1667, 0.3333, 0.4214], ["C", 0.3333, 0.6667, 0.4214], ["C", 0.3333, 0.1667, 0.4214], ["C", 0.5, 0.5, 0.4214], ["C", 0.6667, 0.8333, 0.4214], ["C", 0.5, 1.0, 0.4214], ["C", 0.6667, 0.3333, 0.4214], ["C", 0.8333, 0.6667, 0.4214], ["C", 0.8333, 0.1667, 0.4214], ["Si", 1.0, 0.5, 0.3799], ["Si", 0.1667, 0.8333, 0.3799], ["Si", 0.0, 0.0, 0.3799], ["Si", 0.1667, 0.3333, 0.3799], ["Si", 0.3333, 0.6667, 0.3799], ["Si", 0.3333, 0.1667, 0.3799], ["Si", 0.5, 0.5, 0.3799], ["Si", 0.6667, 0.8333, 0.3799], ["Si", 0.5, 1.0, 0.3799], ["Si", 0.6667, 0.3333, 0.3799], ["Si", 0.8333, 0.6667, 0.3799], ["Si", 0.8333, 0.1667, 0.3799], ["C", 0.1667, 0.6667, 0.3661], ["C", 0.3333, 0.0, 0.3661], ["C", 0.1667, 0.1667, 0.3661], ["C", 0.3333, 0.5, 0.3661], ["C", 0.5, 0.8333, 0.3661], ["C", 0.5, 0.3333, 0.3661], ["C", 0.6667, 0.6667, 0.3661], ["C", 0.8333, 0.0, 0.3661], ["C", 0.6667, 0.1667, 0.3661], ["C", 0.8333, 0.5, 0.3661], ["C", 0.0, 0.8333, 0.3661], ["C", 0.0, 0.3333, 0.3661], ["H", 0.1667, 0.6667, 0.3426], ["H", 0.3333, 0.0, 0.3426], ["H", 0.1667, 0.1667, 0.3426], ["H", 0.3333, 0.5, 0.3426], ["H", 0.5, 0.8333, 0.3426], ["H", 0.5, 0.3333, 0.3426], ["H", 0.6667, 0.6667, 0.3426], ["H", 0.8333, 0.0, 0.3426], ["H", 0.6667, 0.1667, 0.3426], ["H", 0.8333, 0.5, 0.3426], ["H", 0.0, 0.8333, 0.3426], ["H", 0.0, 0.3333, 0.3426], ["Si", 0.0059, 0.4998, 0.0022], ["Si", 0.1672, 0.8315, 0.0009], ["Si", 0.006, 0.0058, 0.0009], ["Si", 0.174, 0.3256, 0.9977], ["Si", 0.3321, 0.6706, 0.9995], ["Si", 0.3388, 0.1591, 0.9994], ["Si", 0.4962, 0.4977, 0.9987], ["Si", 0.671, 0.8353, 0.9997], ["Si", 0.4986, 0.998, 0.001], ["Si", 0.6687, 0.3353, 0.0008], ["Si", 0.8348, 0.6654, 0.0005], ["Si", 0.828, 0.1583, 0.9986], ["C", 0.1687, 0.6673, 0.0153], ["C", 0.333, 0.995, 0.015], ["C", 0.1738, 0.1655, 0.0145], ["C", 0.332, 0.5006, 0.0118], ["C", 0.5025, 0.8331, 0.0133], ["C", 0.4999, 0.3336, 0.0134], ["C", 0.6659, 0.6641, 0.0127], ["C", 0.8359, 0.9997, 0.0142], ["C", 0.6662, 0.1667, 0.0138], ["C", 0.8365, 0.5004, 0.0147], ["C", 0.9999, 0.8335, 0.0136], ["C", 0.0023, 0.3273, 0.0115], ["Si", 0.1675, 0.6672, 0.0558], ["Si", 0.3329, 0.9991, 0.0556], ["Si", 0.1682, 0.1667, 0.0552], ["Si", 0.3325, 0.4998, 0.0544], ["Si", 0.5003, 0.8333, 0.0549], ["Si", 0.4995, 0.3333, 0.0549], ["Si", 0.6663, 0.6659, 0.0548], ["Si", 0.8337, 0.0002, 0.0552], ["Si", 0.6666, 0.1667, 0.0551], ["Si", 0.8336, 0.5003, 0.0556], ["Si", 0.9998, 0.8333, 0.0552], ["Si", 0.0005, 0.3312, 0.0543], ["C", 0.1667, 0.5, 0.0689], ["C", 0.3333, 0.8333, 0.0689], ["C", 0.1667, 1.0, 0.0689], ["C", 0.3333, 0.3333, 0.0689], ["C", 0.5, 0.6667, 0.0689], ["C", 0.5, 0.1667, 0.0689], ["C", 0.6667, 0.5, 0.0689], ["C", 0.8333, 0.8333, 0.0689], ["C", 0.6667, 1.0, 0.0689], ["C", 0.8333, 0.3333, 0.0689], ["C", 0.0, 0.6667, 0.0689], ["C", 0.0, 0.1667, 0.0689], ["Si", 0.1667, 0.5, 0.1104], ["Si", 0.3333, 0.8333, 0.1104], ["Si", 0.1667, 1.0, 0.1104], ["Si", 0.3333, 0.3333, 0.1104], ["Si", 0.5, 0.6667, 0.1104], ["Si", 0.5, 0.1667, 0.1104], ["Si", 0.6667, 0.5, 0.1104], ["Si", 0.8333, 0.8333, 0.1104], ["Si", 0.6667, 1.0, 0.1104], ["Si", 0.8333, 0.3333, 0.1104], ["Si", 0.0, 0.6667, 0.1104], ["Si", 0.0, 0.1667, 0.1104], ["C", 0.1667, 0.6667, 0.1242], ["C", 0.3333, 0.0, 0.1242], ["C", 0.1667, 0.1667, 0.1242], ["C", 0.3333, 0.5, 0.1242], ["C", 0.5, 0.8333, 0.1242], ["C", 0.5, 0.3333, 0.1242], ["C", 0.6667, 0.6667, 0.1242], ["C", 0.8333, 0.0, 0.1242], ["C", 0.6667, 0.1667, 0.1242], ["C", 0.8333, 0.5, 0.1242], ["C", 0.0, 0.8333, 0.1242], ["C", 0.0, 0.3333, 0.1242], ["Si", 0.1667, 0.6667, 0.1656], ["Si", 0.3333, 0.0, 0.1656], ["Si", 0.1667, 0.1667, 0.1656], ["Si", 0.3333, 0.5, 0.1656], ["Si", 0.5, 0.8333, 0.1656], ["Si", 0.5, 0.3333, 0.1656], ["Si", 0.6667, 0.6667, 0.1656], ["Si", 0.8333, 0.0, 0.1656], ["Si", 0.6667, 0.1667, 0.1656], ["Si", 0.8333, 0.5, 0.1656], ["Si", 0.0, 0.8333, 0.1656], ["Si", 0.0, 0.3333, 0.1656], ["C", 1.0, 0.5, 0.1792], ["C", 0.1667, 0.8333, 0.1792], ["C", 0.0, 0.0, 0.1792], ["C", 0.1667, 0.3333, 0.1792], ["C", 0.3333, 0.6667, 0.1792], ["C", 0.3333, 0.1667, 0.1792], ["C", 0.5, 0.5, 0.1792], ["C", 0.6667, 0.8333, 0.1792], ["C", 0.5, 1.0, 0.1792], ["C", 0.6667, 0.3333, 0.1792], ["C", 0.8333, 0.6667, 0.1792], ["C", 0.8333, 0.1667, 0.1792], ["Si", 1.0, 0.5, 0.2208], ["Si", 0.1667, 0.8333, 0.2208], ["Si", 0.0, 0.0, 0.2208], ["Si", 0.1667, 0.3333, 0.2208], ["Si", 0.3333, 0.6667, 0.2208], ["Si", 0.3333, 0.1667, 0.2208], ["Si", 0.5, 0.5, 0.2208], ["Si", 0.6667, 0.8333, 0.2208], ["Si", 0.5, 1.0, 0.2208], ["Si", 0.6667, 0.3333, 0.2208], ["Si", 0.8333, 0.6667, 0.2208], ["Si", 0.8333, 0.1667, 0.2208], ["C", 0.1667, 0.6667, 0.2346], ["C", 0.3333, 0.0, 0.2346], ["C", 0.1667, 0.1667, 0.2346], ["C", 0.3333, 0.5, 0.2346], ["C", 0.5, 0.8333, 0.2346], ["C", 0.5, 0.3333, 0.2346], ["C", 0.6667, 0.6667, 0.2346], ["C", 0.8333, 0.0, 0.2346], ["C", 0.6667, 0.1667, 0.2346], ["C", 0.8333, 0.5, 0.2346], ["C", 0.0, 0.8333, 0.2346], ["C", 0.0, 0.3333, 0.2346], ["H", 0.1667, 0.6667, 0.258], ["H", 0.3333, 0.0, 0.258], ["H", 0.1667, 0.1667, 0.258], ["H", 0.3333, 0.5, 0.258], ["H", 0.5, 0.8333, 0.258], ["H", 0.5, 0.3333, 0.258], ["H", 0.6667, 0.6667, 0.258], ["H", 0.8333, 0.0, 0.258], ["H", 0.6667, 0.1667, 0.258], ["H", 0.8333, 0.5, 0.258], ["H", 0.0, 0.8333, 0.258], ["H", 0.0, 0.3333, 0.258], ["Al", 0.8548, 0.5019, 0.9511], ["O", 0.0039, 0.6946, 0.8259], ["N", 0.2614, 0.5883, 0.7331], ["O", 0.5082, 0.5098, 0.8521], ["N", 0.3045, 0.681, 0.6369], ["B", 0.1237, 0.1514, 0.9487], ["N", 0.7777, 0.611, 0.637], ["N", 0.229, 0.2269, 0.6802], ["N", 0.5772, 0.7228, 0.8022], ["N", 0.5043, 0.209, 0.7426], ["B", 0.4517, 0.7563, 0.7977], ["Al", 0.6855, 0.0277, 0.8509], ["Al", 0.6445, 0.7996, 0.7041], ["O", 0.2676, 0.2246, 0.8683], ["O", 0.0974, 0.633, 0.7761], ["N", 0.1444, 0.3422, 0.6405], ["N", 0.1401, 0.6918, 0.6809], ["N", 0.1896, 0.6796, 0.9189], ["Al", 0.6198, 0.6948, 0.8405], ["N", 0.5144, 0.559, 0.639], ["Al", 0.7252, 0.2234, 0.9399], ["N", 0.248, 0.7862, 0.867], ["O", 0.7269, 0.9798, 0.9177], ["N", 0.0304, 0.018, 0.9634], ["B", 0.7365, 0.2347, 0.6522], ["N", 0.9304, 0.4646, 0.7354], ["O", 0.515, 0.415, 0.7723], ["Al", 0.9811, 0.5178, 0.6967], ["O", 0.9993, 0.9947, 0.6372], ["N", 0.6798, 0.6634, 0.9053], ["Al", 0.7754, 0.8876, 0.8025], ["B", 0.8749, 0.6865, 0.8132], ["O", 0.6445, 0.4583, 0.727], ["B", 0.8361, 0.8092, 0.7482], ["B", 0.8813, 0.3367, 0.8692], ["N", 0.6804, 0.3506, 0.9627], ["B", 0.3341, 0.7398, 0.7463], ["N", 0.658, 0.8539, 0.8602], ["B", 0.7384, 0.9807, 0.9478], ["B", 0.2878, 0.5302, 0.7097], ["N", 0.9528, 0.8599, 0.9091], ["Al", 0.5329, 0.2587, 0.7812], ["O", 0.8832, 0.6452, 0.8811], ["N", 0.1386, 0.1376, 0.9151], ["O", 0.0066, 0.5132, 0.9669], ["B", 0.713, 0.1267, 0.8031], ["Al", 0.0651, 0.4715, 0.9109], ["B", 0.8374, 0.7219, 0.8967], ["Al", 0.7663, 0.6094, 0.7056], ["N", 0.6954, 0.6899, 0.6803], ["N", 0.7744, 0.0549, 0.8123], ["N", 0.0449, 0.8823, 0.682], ["Al", 0.5472, 0.4793, 0.8901], ["O", 0.8741, 0.3894, 0.9228], ["Al", 0.4245, 0.649, 0.6592], ["O", 0.4234, 0.7475, 0.7686], ["N", 0.8054, 0.49, 0.6831], ["Al", 0.4986, 0.3233, 0.9457], ["N", 0.7999, 0.1593, 0.6387], ["B", 0.2671, 0.239, 0.898], ["Al", 0.4245, 0.3109, 0.8473], ["N", 0.1335, 0.7909, 0.6371], ["Al", 0.6142, 0.8239, 0.8982], ["N", 0.3036, 0.4889, 0.6831], ["B", 0.2159, 0.7453, 0.95], ["B", 0.1609, 0.6611, 0.6466], ["N", 0.1865, 0.1733, 0.792], ["Al", 0.8469, 0.8719, 0.6621], ["B", 0.2264, 0.3513, 0.6667], ["B", 0.5037, 0.1171, 0.8243], ["N", 0.3879, 0.3547, 0.9145], ["B", 0.3792, 0.2951, 0.6945], ["N", 0.3238, 0.854, 0.7345], ["Al", 0.0034, 0.8435, 0.9499], ["O", 0.488, 0.9978, 0.9647], ["B", 0.0383, 0.0002, 0.9073], ["Al", 0.0872, 0.4621, 0.7537], ["B", 0.1615, 0.2831, 0.7895], ["N", 0.1465, 0.0159, 0.7314], ["N", 0.1559, 0.8225, 0.9625], ["Al", 0.1787, 0.2052, 0.722], ["B", 0.6532, 0.6142, 0.6518], ["O", 0.3251, 0.1289, 0.6373], ["Al", 0.333, 0.8253, 0.6948], ["N", 0.7934, 0.1232, 0.9616], ["N", 0.4917, 0.4961, 0.9595], ["B", 0.2728, 0.6132, 0.9358], ["N", 0.0059, 0.464, 0.871], ["Al", 0.6589, 0.3144, 0.7049], ["O", 0.5617, 0.3281, 0.8722], ["Al", 0.4747, 0.1276, 0.6618], ["B", 0.0423, 0.8859, 0.7144], ["B", 0.5014, 0.3558, 0.7399], ["O", 0.6813, 0.7299, 0.7408], ["N", 0.3622, 0.7899, 0.8175], ["N", 0.0004, 0.3644, 0.6818], ["N", 0.4911, 0.0225, 0.8489], ["B", 0.0478, 0.3953, 0.6513], ["O", 0.8157, 0.7642, 0.8275], ["B", 0.2988, 0.7618, 0.8947], ["Al", 0.6277, 0.6081, 0.7758], ["N", 0.6237, 0.1829, 0.8033], ["Al", 0.1628, 0.0543, 0.6593], ["N", 0.7589, 0.2072, 0.8693], ["N", 0.807, 0.6138, 0.7866], ["O", 0.7932, 0.9638, 0.6888], ["O", 0.5001, 0.0077, 0.6369], ["Al", 0.6666, 0.9999, 0.6641], ["N", 0.8369, 0.666, 0.9605], ["O", 0.4366, 0.7936, 0.9006], ["N", 0.3736, 0.3345, 0.7239], ["N", 0.4992, 0.8123, 0.6854], ["N", 0.03, 0.5084, 0.6371], ["N", 0.2459, 0.4829, 0.9241], ["N", 0.6859, 0.8398, 0.962], ["Al", 0.0826, 0.9925, 0.7708], ["N", 0.7079, 0.3434, 0.6375], ["N", 0.2049, 0.2951, 0.9607], ["N", 0.4096, 0.1844, 0.8169], ["B", 0.4521, 0.0867, 0.9492], ["N", 0.3091, 0.6929, 0.9623], ["B", 0.3671, 0.8594, 0.8454], ["N", 0.1954, 0.9494, 0.7951], ["N", 0.8874, 0.9125, 0.7704], ["Al", 0.6648, 0.6675, 0.9479], ["Al", 0.9311, 0.601, 0.7591], ["N", 0.0538, 0.2701, 0.7309], ["O", 0.3498, 0.0049, 0.6886], ["O", 0.4933, 0.2894, 0.6822], ["Al", 0.5756, 0.1737, 0.883], ["Al", 0.1819, 0.7714, 0.8022], ["O", 0.1318, 0.3833, 0.7859], ["B", 0.3163, 0.4084, 0.9394], ["B", 0.7759, 0.4845, 0.652], ["N", 0.9194, 0.7588, 0.7298], ["Al", 0.039, 0.653, 0.8631], ["B", 0.0103, 0.2984, 0.7058], ["O", 0.6987, 0.8632, 0.6368], ["N", 0.658, 0.17, 0.68], ["B", 0.2625, 0.0957, 0.8037], ["Al", 0.3458, 0.032, 0.729], ["N", 0.5386, 0.1541, 0.922], ["B", 0.0965, 0.7911, 0.6669], ["N", 0.3742, 0.1507, 0.9624]]}, "definitions": "The barrier for holes is the channel's valence edge less the insulator's, and that for electrons is the insulator's conduction edge less the channel's. By our own rule, the glass's valence edge passes over one filled level for every 20 anions, which in oxides usually puts it 0.2 to 0.7 eV under the highest, and with nitrogen can put it further. Its conduction edge passes over up to as many empty levels that are spread over fewer than ten atoms.", "run_times": ["r²SCAN and HSE06 on the channel's crystal (8 atoms): 8 s on 16 vCPUs (Intel Xeon).", "melt, quench and vibrations of the glass with PET-MAD, 6 runs (139 atoms): 1,760 to 4,435 s each on 4 vCPUs (AMD EPYC, Intel Xeon).", "r²SCAN relaxation of the glass in the DFT code, 6 runs (139 atoms): 171 to 433 s each on 16 vCPUs (AMD EPYC, Intel Xeon).", "levels of the glass in the DFT code, once with HSE06 and twice with dielectric-dependent PBE0, 6 runs (139 atoms): 123 to 656 s each on 16 vCPUs (AMD EPYC, Intel Xeon).", "melt and quench of the insulator on the channel with PET-MAD, 10 runs (312 atoms): 1,480 to 2,360 s each on 16 vCPUs (AMD EPYC).", "r²SCAN relaxation of the stack in the DFT code, 10 runs (408 atoms): 202 to 533 s each on 16 vCPUs (AMD EPYC, Intel Xeon)."]}